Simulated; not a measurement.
{"formula": "BaSr2(PO4)2", "space_group": "R-3m", "property": "dielectric response", "method": {"name": "r²SCAN perturbation theory, at 0 K", "program": "dft", "known_error": "In our tests against measurements, in r²SCAN, electronic permittivities of main-group and closed-shell compounds were typically 4% too high (65 crystals), and static ones under 20 were 4% off (85, mostly measured at room temperature)."}, "notes": ["The indices and the reflectance, at normal incidence, hold well below the gap and above the vibrations, and the polarisability is by Clausius and Mossotti's relation. A single permittivity is a mean over directions, and the single index and the reflectance follow from the mean electronic permittivity. The principal indices are listed lowest first, and the birefringence is their spread.", "Tensors have x along a and y in the plane of a and b, and a Born tensor is that of the atom at its site's listed position, with a row for each direction of the field. An element's sites are numbered in the structure's order.", "The listed frequencies are harmonic, at Γ and transverse, with each degenerate set given once. Stability away from Γ wasn't calculated.", "The remaining notes are on the crystal's structure and ground state.", "The gap in r²SCAN is typically 20 to 30% too narrow, by our tests."], "structure": {"cell": {"a": 5.448, "c": 20.258}, "sites": [["Ba", "3a", 0, 0, 0], ["Sr", "6c", 0, 0, 0.208], ["P", "6c", 0, 0, 0.4101], ["O", "6c", 0, 0, 0.3341], ["O", "18h", 0.1541, 0.8459, 0.5636]], "relaxed_in": "r²SCAN", "starting_structure": "a calculated one from the Materials Project"}, "values": {"static_permittivity": 12.5, "electronic_permittivity": 3.02, "ionic_permittivity": 9.48, "refractive_index": 1.74, "principal_refractive_indices": [1.737, 1.739, 1.739], "birefringence": 0.002, "reflectance_below_the_gap": 0.073, "electronic_polarisability_Å3_per_formula_unit": 16.7, "static_permittivity_tensor": [[13.9, 0, 0], [0, 13.9, 0], [0, 0, 9.6]], "electronic_permittivity_tensor": [[3.02, 0, 0], [0, 3.02, 0], [0, 0, 3.02]], "born_charges_e": [{"site": "Ba", "mean": 2.7, "tensor": [[2.7, 0, 0], [0, 2.7, 0], [0, 0, 2.71]]}, {"site": "Sr", "mean": 2.66, "tensor": [[2.61, 0, 0], [0, 2.61, 0], [0, 0, 2.77]]}, {"site": "P", "mean": 3.32, "tensor": [[3.31, 0, 0], [0, 3.31, 0], [0, 0, 3.34]]}, {"site": "O1", "mean": -1.77, "tensor": [[-1.38, 0, 0], [0, -1.38, 0], [0, 0, -2.55]]}, {"site": "O2", "mean": -1.85, "tensor": [[-2.19, 0.39, 0.22], [0.39, -1.73, -0.13], [0.25, -0.15, -1.64]]}], "infrared_active_frequencies_cm-1": [91, 131, 157, 190, 218, 442, 549, 551, 936, 1002, 1023], "permittivity_that_each_adds": [0.32, 6.08, 1.11, 0.79, 0.39, 0.02, 0.14, 0.14, 0.0, 0.33, 0.16], "other_optical_frequencies_cm-1": [70, 127, 133, 138, 159, 231, 245, 412, 559, 613, 936, 993, 1047], "highest_polar_longitudinal_frequency_cm-1": 1108}, "ground_state": {"method": "r²SCAN", "program": "dft", "energy_above_hull_meV_per_atom": 13, "magnetic_order": "none"}, "notes_on_the_results": {"notes": ["Of the 9.48 that the ions add to the mean permittivity, 6.08 comes from the vibration at 131 cm⁻¹ (kinetic energy 45% O, 42% Sr and 12% P), 1.11 from that at 157 cm⁻¹ (65% Sr, 18% Ba and 13% O) and 0.79 from that at 190 cm⁻¹ (54% Ba, 28% O and 17% P). The lowest vibration that adds 0.1 or more is at 91 cm⁻¹ (63% Ba, 23% Sr and 12% O), and adds 0.32. The polar vibrations' mean frequency, weighted by what each adds and taken over inverse squares, is 142 cm⁻¹.", "The lowest optical vibration's kinetic energy is 100% O, and the highest one's 54% O and 46% P.", "The structure's symmetry forbids piezoelectricity."]}, "run_times": {"this_property": ["r²SCAN DFPT Γ-point phonons, permittivity and Born charges with their ground state (13 atoms, 108 k-points, further k-points of its own for the field's response): 28 s on 16 vCPUs (AMD EPYC)."]}}